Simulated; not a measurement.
{"formula": "VCoGe", "space_group": "Pnma", "property": "surface energy and work function", "of": {"face": "(2 1 0)", "termination": "Ge, with V at 0.18 Å beneath it as cut"}, "method": {"name": "r²SCAN on a slab", "program": "dft", "known_error": "In our r²SCAN tests on four faces of Fe and Ni, work functions were 0.25 to 1.0 eV too low, and Fe's mean surface energy matched measurement; other magnets' are untested."}, "notes": ["The surface stress is rough: in our test on one face of a metal, it went from 0.8 to 1.9 N/m with the mesh and the thickness.", "The moments are sizes, for each element's outermost atoms, however deep those lie. Each is within a sphere whose radius is about 0.4 of its atom's shortest bond, so a change in that bond at the face changes the value by that alone.", "The slab is bare and stoichiometric. A learned potential (PET-OMat) chose its cut and starting positions, from which r²SCAN relaxed it. A reconstruction may have been missed, and no other thickness was tried.", "The remaining notes are on the crystal's structure and ground state.", "r²SCAN puts the magnetic metals Cr, Fe and Co too low in energy beside many of their compounds, so one that has been made can seem unstable, most of all where that element is among its competing phases.", "r²SCAN can give a metal moments that are too large, or that the real one lacks, and can choose the wrong order.", "r²SCAN's large moments on V made several metals' volumes over 5% too large in our tests."], "caution": "Some of these results are doubtful; see the notes after them.", "values": {"surface_energy_J_per_m2": 1.9, "work_function_eV": 4.78, "tensile_surface_stress_averaged_over_directions_N_per_m": 2.0, "outer_atoms_move_out_from_slab_middle_A": {"Ge": 0.12}, "moment_within_spheres_of_topmost_atoms_μB": {"V": 1.3, "Co": 1.28}, "their_moment_within_spheres_in_the_crystal_μB": {"V": 1.51, "Co": 0.64}}, "structure": {"cell": {"a": 5.965, "b": 3.775, "c": 6.912}, "sites": [["V", "4c", 0.0232, 0.25, 0.1863], ["Co", "4c", 0.1481, 0.25, 0.5507], ["Ge", "4c", 0.264, 0.25, 0.8761]], "relaxed_in": "r²SCAN", "starting_structure": "a calculated one from the Materials Project", "slab": {"atoms": 72, "thickness_A": 14.0, "surface_cell": {"a": 6.91, "b": 9.67, "gamma": 90.0}}}, "ground_state": {"method": "r²SCAN", "program": "dft", "energy_above_hull_meV_per_atom": 97, "magnetic_order": "antiferromagnetic"}, "notes_on_the_results": {"notes": ["The slab was started in the crystal's magnetic order, and no other was tried, but the spins of some V atoms near a face turned over.", "The cut breaks 18.0 V–Co (2.77 to 2.85 Å), 12.0 Co–Ge (2.30 to 2.35 Å), 12.0 V–Ge (2.58 to 2.61 Å), 9.0 V–V (3.11 to 3.22 Å) and 3.0 Co–Co (2.68 Å) bonds per nm², for the two new faces together.", "The remaining notes are on the crystal's structure and ground state.", "The crystal lies 97 meV per atom above another structure of this formula, one from Alexandria in space group F-43m.", "In its magnetic order, a distortion strains the crystal by up to 0.5% and shifts atoms by up to 0.02 Å, which is averaged out in the structure that is given."]}, "run_times": {"this_property": ["The learned potential PET-OMat, first guess at the structure, which DFT may not use (24 atoms): 13 s on 4 vCPUs (AMD EPYC).", "The learned potential PET-OMat, screening and relaxations of candidate slabs, 3 runs (at most 96 atoms): from 2.7 min (1 face) to 4.4 min (11 faces) on 16 vCPUs (AMD EPYC), summing to 11 min.", "r²SCAN relaxation in a fixed cell, 3 runs (spin-polarised, cell with vacuum): from 5.3 min (48 atoms, 30 k-points, 8 steps) to 29 min (96 atoms, 20 k-points, 11 steps) on 16 vCPUs (AMD EPYC), summing to 51 min.", "r²SCAN single point, 6 runs (spin-polarised): from 99 s (24 atoms, 704 k-points) to 18 min (96 atoms, 40 k-points, cell with vacuum) on 16 vCPUs (AMD EPYC), summing to 34 min.", "Together these used 26 vCPU-hours.", "These runs were for 3 cuts of its faces together."]}}